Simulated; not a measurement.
{"formula": "ScNi9Sb2", "space_group": "P4/mmm", "property": "optical response and colour of a metal", "method": {"name": "r²SCAN", "program": "dft", "known_error": "In our tests on 21 metals, its reflectance near 633 nm missed the measured one by 4 percentage points in the median, but by 19 to 28 in copper, TiN and AuAl₂, and in an earlier test by 38 in VN."}, "notes": ["The spectrum is that of independent particles, without local fields or spin–orbit coupling. The free electrons' damping isn't calculated, but taken as 0.1 eV. The transitions between bands are smeared by 0.1 eV, and their lifetimes, which would smooth peaks and dips, are left out.", "A reflectance is a flat surface's at normal incidence, and the colour is that of its mirror reflection in daylight. They and ε are means over polarisations. The film is free-standing and has that mean ε, and the sunlight is AM1.5G. The sphere is far smaller than the wavelength, and a value for a range is a mean over photon energy.", "The lowest plasmon is taken as the first energy at which ε₁ rises through zero with an ε₂ under 2, or under 5 if that zero is sharp. The strongest peak of energy loss can lie far higher. Over 8 eV ε₁ often grazes zero, so the plasmon can be many eV wide, and another zero could have counted. Its energy hasn't been tested against measurement."], "structure": {"cell": {"a": 3.693, "c": 10.985}, "sites": [["Sc", "1a", 0, 0, 0], ["Ni", "1c", 0.5, 0.5, 0], ["Ni", "2e", 0, 0.5, 0.5], ["Ni", "2h", 0.5, 0.5, 0.3369], ["Ni", "4i", 0, 0.5, 0.1678], ["Sb", "2g", 0, 0, 0.3303]], "relaxed_in": "r²SCAN", "starting_structure": "a calculated one from the Alexandria database"}, "values": {"unscreened_plasma_energy_of_free_electrons_eV": 2.19, "least_unscreened_plasma_energy_over_polarisations_eV": 1.42, "polarisation_of_plasmon_and_onset": "across c", "lowest_plasmon_eV": 16.06, "interband_onset_eV": null, "reflectance_percent": {"450 nm": 49, "550 nm": 59, "633 nm": 64, "650 nm": 65}, "permittivity_at_633_nm": {"ε1": -8.6, "ε2": 24}, "interband_ε2": {"0.5 eV": 55, "0.75 eV": 66, "1 eV": 49, "1.25 eV": 48, "1.5 eV": 41, "2 eV": 23, "3 eV": 11, "5 eV": 8.2}, "plasmonic_quality_−ε1/ε2_at_633_nm": 0.36, "colour_CIELAB": {"L*": 81, "a*": 0, "b*": 10, "C*": 10}, "sunlight_absorbed_by_an_opaque_piece_percent": 39, "daylight_through_a_10_nm_film_percent": 23, "width_of_hyperbolic_range_eV": 0.0, "absorption_of_a_small_sphere_in_water_um2_per_um3": {"400 to 700 nm": 17, "700 to 1350 nm": 3.4}, "mean_interband_ε2_from_800_to_2500_nm": 53}, "ground_state": {"method": "r²SCAN", "program": "dft", "energy_above_hull_meV_per_atom": 92, "magnetic_order": "none"}, "notes_on_the_results": {"notes": ["The free electrons' plasma energy is 2.19 eV (2.5 across c and 1.4 along c). The plasmon is given for light polarised across c, where the crystal conducts best. That polarisation's ε₁ first rises through zero at 0.28 eV, but with an ε₂ of 61 that is too damped to count as a plasmon. The lowest zero that is sharp, or has little loss, is the plasmon at 16.06 eV.", "Up to 8 eV, the mean ε₂ of the transitions between bands has a local peak of 73 at 0.7 eV. For light polarised across c, the ε₂ of the transitions between bands is already over 1 at 0.3 eV, the lowest energy that is looked at, so no onset is given. A clear window, in which it stays under 1 just above the plasmon, is looked for only where the plasmon lies under 5 eV.", "The absorption of a small sphere of it in water has no strong, clear peak between 0.5 and 5 eV, but rises to 63 μm² per μm³ by 5 eV. The sphere's plasmon needs ε₁ near −3.5 and a small ε₂.", "From 6.79 eV to 7.48 eV, ε₁ is negative for one polarisation and positive for another, and that is the widest of several such stretches. But to count as hyperbolic it has to be larger in size than ε₂ in both, and no such range is 0.05 eV wide. Within that stretch it comes nearest at 6.88 eV, where ε is −2.0 + 5.7i across c and 0.42 + 4.8i along c."]}, "run_times": {"this_property": ["r²SCAN single point with independent-particle optics (12 atoms, 392 k-points, 203 bands, k·p interpolation between the k-points): 88 s on 4 vCPUs (AMD EPYC)."]}}